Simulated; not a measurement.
{"formula": "LiMnPaO5", "space_group": "C2/c", "property": "Bader charges", "method": {"name": "r²SCAN+U (U = 1.7 eV on Mn), with Bader's analysis of the density", "program": "our DFT code", "known_error": "In our tests on over 100 crystals, our DFT code's and VASP's mean charges of an element differed by 0.01 e in the median, and by about 0.3 e at most, in perchlorates, where our DFT code's match a calculation with all the electrons."}, "notes": ["Sites are numbered by element in the order of the structure's list, and are given only where an element's atoms differ by 0.05 e or more.", "A Bader charge is not an oxidation state: in a salt it's usually smaller, and in an alloy it also counts how the atoms share the space.", "Our own script averages the atoms' charges, and gives any maximum of the density on a bond between two like atoms of a non-metal or metalloid to those atoms.", "The values leave out spin–orbit coupling.", "The remaining notes are on the crystal's structure and ground state.", "Few compounds of Pa have been made, so a missing competing phase is likelier than usual.", "In our tests on oxides, the gap in r²SCAN with a U missed measured ones by 0.5 eV on average, and was about as often too wide as too narrow.", "r²SCAN+U can choose the wrong magnetic order, or give one to a crystal that really has none."], "values": {"mean_charges_e": {"Li": 0.88, "Mn": 2.02, "Pa": 3.0, "O": -1.18}, "charges_of_unlike_sites_e": {"O1": -1.12, "O2": -1.18, "O3": -1.21}, "mean_basin_volumes_Å3": {"Li": 2.5, "Mn": 6.6, "Pa": 15.6, "O": 12.0}}, "structure": {"cell": {"a": 6.072, "b": 8.83, "c": 6.694, "beta": 109.44}, "sites": [["Li", "4e", 0, 0.3124, 0.25], ["Mn", "4a", 0, 0, 0], ["Pa", "4e", 0, 0.6455, 0.25], ["O", "4e", 0, 0.904, 0.25], ["O", "8f", 0.1331, 0.1854, 0.1186], ["O", "8f", 0.1788, 0.4473, 0.4533]], "relaxed_in": "r²SCAN+U (U = 1.7 eV on Mn)", "starting_structure": "a calculated one from the Alexandria database"}, "ground_state": {"method": "r²SCAN+U", "program": "our DFT code", "energy_above_hull_meV_per_atom": 137, "magnetic_order": "ferromagnetic"}, "run_times": {"this_property": ["Our DFT code, r²SCAN+U single point with Bader charges (16 atoms, 288 k-points, spin-polarised): 23 s on 16 vCPUs (AMD EPYC)."]}}